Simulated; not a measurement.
{"formula": "La6RuPt3", "space_group": "P2_1/c", "property": "Bader charges", "method": {"name": "r²SCAN, with Bader's analysis of the density", "program": "our DFT code", "known_error": "In our tests on over 100 crystals, our DFT code's and VASP's mean charges of an element differed by 0.01 e in the median, and by about 0.3 e at most, in perchlorates, where our DFT code's match a calculation with all the electrons."}, "notes": ["Sites are numbered by element in the order of the structure's list, and are given only where an element's atoms differ by 0.05 e or more.", "A Bader charge is not an oxidation state: in a salt it's usually smaller, and in an alloy it also counts how the atoms share the space.", "Our own script averages the atoms' charges, and gives any maximum of the density on a bond between two like atoms of a non-metal or metalloid to those atoms.", "Electrons between the atoms, as in an electride, count as an atom's unless the density has a maximum there.", "The values leave out spin–orbit coupling."], "structure": {"cell": {"a": 7.116, "b": 7.738, "c": 12.838, "beta": 122.75}, "sites": [["La", "4e", 0.0838, 0.0671, 0.244], ["La", "4e", 0.2554, 0.6885, 0.0817], ["La", "4e", 0.3862, 0.177, 0.0748], ["Ru", "2a", 0, 0, 0], ["Pt", "2d", 0.5, 0, 0.5], ["Pt", "4e", 0.3004, 0.101, 0.7551]], "relaxed_in": "r²SCAN", "starting_structure": "a calculated one from the Alexandria database"}, "values": {"mean_charges_e": {"La": 1.27, "Ru": -1.85, "Pt": -1.92}, "charges_of_unlike_sites_e": {"Pt1": -1.84, "Pt2": -1.96}, "mean_basin_volumes_Å3": {"La": 26.2, "Ru": 31.2, "Pt": 36.3}}, "ground_state": {"method": "r²SCAN", "program": "our DFT code", "energy_above_hull_meV_per_atom": 37, "magnetic_order": "none"}, "run_times": {"this_property": ["Our DFT code, r²SCAN single point with Bader charges (20 atoms, 168 k-points): 64 s on 16 vCPUs (Intel Xeon)."]}}